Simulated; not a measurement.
{"formula": "HgI2", "space_group": "P4_2/nmc", "property": "orbital make-up of the electronic states", "method": {"name": "r²SCAN+rVV10, with Löwdin's projections of the states", "program": "our DFT code", "known_error": "In our tests on 61 crystals, our DFT code and VASP agreed within 0.05 eV on a centre and 1 point on a share nine times in ten, but another choice of orbitals often changes a share by 10 to 60% of itself, and typically moves a centre by 0.1 eV, or by 0.3 for an early metal's d and 0.7 for a metal's p."}, "notes": ["Our DFT code projects the states on free atoms' orbitals, made orthogonal by Löwdin's method, and our own script averages over energy, so counts and shares are approximate.", "A shell's centre is the mean energy of the middle 80% of its filled states, over all its element's atoms, and its marks are the means around their 10% and 90% points. Its count includes its share of the bonds, so a formally empty shell has one too.", "Energies are from the valence-band top, and states are counted down to −17 eV. A shell may have gaps between its marks, so its centre is a mean and needn't be a level. Weight in a distant band can pull a mark far out, and the centre too.", "The shares of the highest filled and the lowest empty state are means over any states that are degenerate with them. Those within 0.3 eV can differ, since a flatter band nearby can outweigh that state.", "These states are calculated without spin–orbit coupling, which would split Hg 5d and I 5p.", "The remaining notes are on the crystal's structure and ground state.", "The gap of a halide in r²SCAN+rVV10 is typically 25 to 35% too narrow, by our tests.", "With spin–orbit coupling a gap in r²SCAN+rVV10 is usually too narrow, so it needn't be nearer the real one than the gap without."], "caution": "Some of these results are doubtful; see the notes after them.", "structure": {"origin_choice": 2, "cell": {"a": 8.845, "c": 12.345}, "sites": [["Hg", "8g", 0.25, 0.001, 0.1243], ["I", "4c", 0.75, 0.25, 0.0162], ["I", "4d", 0.25, 0.25, 0.4807], ["I", "8f", 0.5153, 0.4847, 0.25]], "relaxed_in": "r²SCAN+rVV10", "starting_structure": "a measured one from the Crystallography Open Database"}, "values": {"filled_shells": {"Hg 5d": {"electrons_per_atom": 10.0, "centre_eV": -6.24, "lower_mark_eV": -6.5, "upper_mark_eV": -5.4}, "I 5p": {"electrons_per_atom": 5.4, "centre_eV": -1.59, "lower_mark_eV": -4.3, "upper_mark_eV": -0.4}}, "shares_within_0.3_eV_of_the_valence_band_top_percent": {"I 5p": 95, "Hg 5d": 4, "the rest": 1}, "shares_within_0.3_eV_of_the_conduction_band_bottom_percent": {"I 5p": 41, "the rest": 59}, "shares_of_the_highest_filled_state_percent": {"I 5p": 94, "Hg 5d": 5, "the rest": 1}, "shares_of_the_lowest_empty_state_percent": {"I 5p": 37, "the rest": 63}}, "ground_state": {"method": "r²SCAN+rVV10", "program": "our DFT code", "energy_above_hull_meV_per_atom": 5, "magnetic_order": "none"}, "notes_on_the_results": {"notes": ["The rest of the states lies in shells that aren't named, such as most elements' outer s, or in no orbital, as between the atoms. At the conduction-band bottom it is so large that the named shells are a poor description. Most metals' empty p shells aren't projected on, so their neighbours' counts and shares take in part of that weight.", "The remaining notes are on the crystal's structure and ground state.", "The crystal lies 5 meV per atom above another structure of this formula, a measured one (COD 1535615) in space group Cmc2_1.", "The ground state's band edges weren't searched for again with spin–orbit coupling, so its gap with that may be too wide."]}, "run_times": {"this_property": ["Our DFT code, r²SCAN+rVV10 single point with density of states (24 atoms, 3×3×3 k-mesh, 245-point k-mesh for the density of states): 91 s on 16 vCPUs (Intel Xeon)."]}}